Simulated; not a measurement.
{"formula": "Hg(SeH)Br", "space_group": "Cm", "property": "Bader charges", "method": {"name": "r²SCAN+rVV10, with Bader's analysis of the density", "program": "our DFT code", "known_error": "In our tests on over 100 crystals, our DFT code's and VASP's mean charges of an element differed by 0.01 e in the median, and by about 0.3 e at most, in perchlorates, where our DFT code's match a calculation with all the electrons."}, "notes": ["A Bader charge is not an oxidation state: in a salt it's usually smaller, and in an alloy it also counts how the atoms share the space.", "Our own script averages the atoms' charges, and gives any maximum of the density on a bond between two like atoms of a non-metal or metalloid to those atoms.", "The values leave out spin–orbit coupling.", "The remaining notes are on the crystal's structure and ground state.", "The gap in r²SCAN+rVV10 is typically 20 to 30% too narrow, by our tests."], "structure": {"cell": {"a": 7.767, "b": 4.181, "c": 7.368, "beta": 123.69}, "sites": [["Hg", "2a", 0, 0, 0], ["H", "2a", 0.3022, 0, 0.607], ["Se", "2a", 0.2733, 0, 0.7905], ["Br", "2a", 0.3781, 0, 0.3236]], "relaxed_in": "r²SCAN+rVV10", "starting_structure": "a calculated one from the Alexandria database"}, "values": {"mean_charges_e": {"Hg": 0.54, "H": 0.01, "Se": -0.1, "Br": -0.45}, "mean_basin_volumes_Å3": {"Hg": 26.3, "H": 6.8, "Se": 28.6, "Br": 37.5}}, "ground_state": {"method": "r²SCAN+rVV10", "program": "our DFT code", "energy_above_hull_meV_per_atom": 72, "magnetic_order": "none"}, "run_times": {"this_property": ["Our DFT code, r²SCAN+rVV10 single point with Bader charges (4 atoms, 405 k-points): 54 s on 4 vCPUs (Intel Xeon)."]}}